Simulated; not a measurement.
{"formula": "SrYCuS3", "space_group": "Cmcm", "property": "electronic permittivity and Born charges", "method": {"name": "HSE06 perturbation theory, with the ions held, on the structure from r²SCAN", "program": "dft", "known_error": "In our tests of HSE06 on 19 crystals without moments, the electronic permittivity was typically 2% from the measured one, and at worst 35% too low."}, "notes": ["The indices and the reflectance, at normal incidence, hold well below the gap and above the vibrations, and the polarisability is by Clausius and Mossotti's relation. A single permittivity is a mean over directions, and the single index and the reflectance follow from the mean electronic permittivity. The principal indices are listed lowest first, and the birefringence is their spread.", "Tensors have x along a and y in the plane of a and b, and a Born tensor is that of the atom at its site's listed position, with a row for each direction of the field. An element's sites are numbered in the structure's order.", "The structure's stability wasn't tested in HSE06.", "The remaining notes are on the crystal's structure and ground state.", "r²SCAN puts Cu's and Ag's filled d levels too high, so such a compound's gap is typically 0.6 to 1.1 eV too narrow, and can close."], "caution": "Some of these results are doubtful; see the notes after them.", "values": {"electronic_permittivity": 5.59, "refractive_index": 2.37, "principal_refractive_indices": [2.266, 2.411, 2.416], "birefringence": 0.15, "reflectance_below_the_gap": 0.165, "electronic_polarisability_Å3_per_formula_unit": 18.9, "electronic_permittivity_tensor": [[5.84, 0, 0], [0, 5.13, 0], [0, 0, 5.81]], "born_charges_e": [{"site": "Sr", "mean": 2.78, "tensor": [[2.58, 0, 0], [0, 3.33, 0], [0, 0, 2.43]]}, {"site": "Y", "mean": 3.68, "tensor": [[4.26, 0, 0], [0, 2.39, 0.27], [0, 0.38, 4.39]]}, {"site": "Cu", "mean": 0.4, "tensor": [[0.48, 0, 0], [0, 0.41, 0], [0, 0, 0.3]]}, {"site": "S1", "mean": -2.27, "tensor": [[-2.04, 0, 0], [0, -1.89, 0], [0, 0, -2.87]]}, {"site": "S2", "mean": -2.29, "tensor": [[-2.64, 0, 0], [0, -2.12, 0.27], [0, 0.41, -2.12]]}]}, "structure": {"cell": {"a": 3.935, "b": 13.002, "c": 10.223}, "sites": [["Sr", "4c", 0, 0.2515, 0.25], ["Y", "4a", 0, 0, 0], ["Cu", "4c", 0, 0.5276, 0.25], ["S", "4c", 0, 0.9245, 0.25], ["S", "8f", 0, 0.3638, 0.5701]], "relaxed_in": "r²SCAN", "starting_structure": "a calculated one from the Alexandria database"}, "ground_state": {"method": "r²SCAN", "program": "dft", "energy_above_hull_meV_per_atom": 0, "magnetic_order": "none"}, "notes_on_the_results": {"notes": ["Those differ slightly, which adds to the error of any difference between the runs, and can by itself fail a check.", "The field's k-mesh was a little too coarse. So HSE06's response is corrected by two thirds of the change that r²SCAN shows from that mesh to a converged one, since HSE06's electronic permittivity changed by about that share in our tests. Uncorrected, the mean electronic permittivity is 5.49."]}, "run_times": {"this_property": ["HSE06 single point (12 atoms, 24 k-points): 13 s on 16 vCPUs (AMD EPYC).", "HSE06 DFPT permittivity and Born charges with their ground state (12 atoms, 24 k-points): 20 min on 16 vCPUs (AMD EPYC).", "r²SCAN DFPT permittivity and Born charges with their ground state (12 atoms, 24 k-points): 2.7 min on 4 vCPUs (AMD EPYC).", "r²SCAN DFPT permittivity and Born charges with their ground state (12 atoms, 81 k-points, further k-points of its own for the field's response): 30 s on 16 vCPUs (AMD EPYC).", "Together these used 5.7 vCPU-hours."]}}